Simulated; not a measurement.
{"formula": "Sr2Fe(CO3)F5", "space_group": "P2_1/c", "property": "relaxed structure and formation energy", "method": {"name": "r²SCAN+U (U = 2.5 eV on Fe)", "program": "dft", "known_error": "On oxides and halides with a U in our tests, it missed measured formation enthalpies by 0.03 eV per atom and volumes by 1% on average. Its competing phases and elements may have used any of our builds. Put on one zero, their energies agreed within 0.13 meV per atom in nine of ten, but about one magnetic run in fifty ended in another state."}, "notes": ["A learned potential took the relaxation's first steps, and DFT finished it. No distortion of lower symmetry was looked for, except any that an order of spins or orbitals brings, so the crystal may be unstable against one.", "The hull is built from a list of measured and predicted phases of these elements, in the same method. Most of those were relaxed by a learned potential and then loosely by DFT, which in a few left the potential's cell as it was.", "The energies of the metals with a U, and of O₂, F₂ and Cl₂, each have a shift that is fitted to measured formation enthalpies.", "In our tests on fluorides of Cr and Co, the method favoured the metal's higher valence by about 0.2 eV per metal atom, which bears on the energy above the hull.", "A label such as Sr1 counts that element's sites, in the structure's order.", "Our list of phases has no other structure of this formula, so none was compared.", "The relaxed crystal is itself among the listed phases, one from the Materials Project.", "In our tests on five chlorides and bromides, the gap in r²SCAN with a U was up to 1.5 eV too narrow. We have tested no fluoride, whose gap may be several eV too narrow.", "r²SCAN+U can choose the wrong magnetic order, or give one to a crystal that really has none."], "values": {"formation_energy_eV_per_atom": -3.035, "energy_above_hull_meV_per_atom": 0, "band_gap_eV": 2.78, "gap_is_direct": true, "least_direct_gap_eV": 2.78, "density_g_per_cm3": 3.98, "volume_Å3_per_atom": 13.43, "magnetic_order": "antiferromagnetic", "kind_of_order_is_decided_in_this_method": true, "net_moment_μB_per_formula_unit": 0.0, "dimensions_of_bonding": 3, "is_polar": false, "nearest_neighbours_Å": {"C–O": 1.28, "Fe–F": 1.91, "Sr–F": 2.43}, "neighbours": {"Sr1": "4 F (2 at 2.45 and 2 at 2.55 Å) and 4 O (1 at 2.58 and 3 at 2.68 Å)", "Sr2": "7 F at 2.43 to 2.70 Å and 2 O at 2.61 and 2.76 Å", "Fe": "5 F at 1.91 to 2.04 Å and 1 O at 1.94 Å [FeF₅O octahedron, angles 82 to 99°]", "C": "3 O (1 at 1.28 and 2 at 1.29 Å)", "O1 and O3": "1 C at 1.28 to 1.29 Å and 3 Sr at 2.58 to 2.76 Å", "O2": "1 C at 1.29 Å and 1 Fe at 1.94 Å (C–O–Fe 125°)", "F1": "1 Fe at 2.04 Å and 3 Sr (1 at 2.55, 1 at 2.57 and 1 at 2.70 Å)", "F2, F3, F4 and F5": "1 Fe at 1.91 to 1.96 Å and 2 Sr at 2.43 to 2.68 Å"}, "shortest_distances_of_other_pairs_Å": {"Sr–Fe": 3.44}, "lowest_mixture_of_other_formulas": [{"formula": "SrF2", "space_group": "Fm-3m", "share_of_atoms": 0.417, "formation_energy_eV_per_atom": -4.254, "structure_is_from": "the Materials Project"}, {"formula": "CO2", "space_group": "Pa-3", "share_of_atoms": 0.25, "formation_energy_eV_per_atom": -1.463, "structure_is_from": "the Materials Project"}, {"formula": "SrFeF5", "space_group": "P2_1/c", "share_of_atoms": 0.194, "formation_energy_eV_per_atom": -3.349, "structure_is_from": "the Materials Project"}, {"formula": "Fe2O3", "space_group": "R-3c", "share_of_atoms": 0.139, "formation_energy_eV_per_atom": -1.703, "structure_is_from": "the Materials Project"}], "energy_above_that_mixture_meV_per_atom": -9}, "structure": {"cell": {"a": 5.539, "b": 8.799, "c": 13.728, "beta": 105.53}, "sites": [["Sr", "4e", 0.1913, 0.1095, 0.4028], ["Sr", "4e", 0.1923, 0.6386, 0.4147], ["Fe", "4e", 0.3143, 0.629, 0.6735], ["C", "4e", 0.3129, 0.1247, 0.6351], ["O", "4e", 0.083, 0.1213, 0.5817], ["O", "4e", 0.3555, 0.1303, 0.7323], ["O", "4e", 0.4906, 0.1225, 0.5918], ["F", "4e", 0.0245, 0.1294, 0.9313], ["F", "4e", 0.1738, 0.7122, 0.2369], ["F", "4e", 0.1743, 0.0386, 0.2284], ["F", "4e", 0.3924, 0.7174, 0.0831], ["F", "4e", 0.4152, 0.0132, 0.0837]], "relaxed_in": "r²SCAN+U (U = 2.5 eV on Fe)", "before_relaxation": {"source": "a calculated one from the Materials Project", "space_group": "P2_1/c", "cell": {"a": 5.612, "b": 8.948, "c": 13.931, "beta": 105.36}, "sites": [["Sr", "4e", 0.1911, 0.1093, 0.403], ["Sr", "4e", 0.1923, 0.6403, 0.4141], ["Fe", "4e", 0.3101, 0.6282, 0.6722], ["C", "4e", 0.3182, 0.124, 0.6353], ["O", "4e", 0.088, 0.1199, 0.5839], ["O", "4e", 0.3651, 0.1298, 0.732], ["O", "4e", 0.4924, 0.1223, 0.5902], ["F", "4e", 0.0253, 0.1299, 0.9333], ["F", "4e", 0.1647, 0.7169, 0.2362], ["F", "4e", 0.1681, 0.0373, 0.2277], ["F", "4e", 0.394, 0.7174, 0.0843], ["F", "4e", 0.4186, 0.0128, 0.0846]]}}, "notes_on_the_results": {"notes": ["Through its 4 O and 4 F, Sr1 shares edges with 6 Sr, 1 Fe and 1 C, and corners with 1 Sr, 2 Fe and 2 C. Through its 2 O and 7 F, Sr2 shares a face with 1 Fe, edges with 6 Sr and 1 Fe, and corners with 1 Sr, 2 Fe and 2 C. Through its 1 O and 5 F, Fe shares a face with 1 Sr, edges with 2 Sr, and corners with 4 Sr and 1 C. Through its 3 O, C shares an edge with 1 Sr, and corners with 4 Sr and 1 Fe.", "The formation energy is relative to fcc Sr (ferromagnetic in r²SCAN, unlike the real metal; the moments lower that metal by about 8 meV per Sr atom), Fe's fitted energy, graphite, O₂'s fitted energy and F₂'s fitted energy.", "Occupations of the d shells' natural orbitals, out of 1 for each spin, with U = 2.5 eV on Fe: Fe, majority 1.00, 0.99 × 4 and minority 0.23, 0.20, 0.09, 0.08, 0.07.", "The band gap is direct, at the zone-boundary point k = (0, 0.5, 0). The conduction bands are as low at Γ, to within 0.01 eV. Here k is in the reciprocal axes of the conventional cell."]}, "run_times": {"relaxation_and_ground_state": ["The learned potential PET-OMat, first guess at the structure, which DFT may not use (48 atoms): 17 s on 4 vCPUs (Intel Xeon).", "r²SCAN+U single point, 2 runs (48 atoms, 16 k-points, spin-polarised): 67 s and 69 s (light settings) on 4 vCPUs (Intel Xeon).", "r²SCAN+U single point (48 atoms, 16 k-points, spin-polarised): 12 s on 16 vCPUs (AMD EPYC).", "r²SCAN+U single point, 4 runs (spin-polarised): from 4 s (96 atoms, 8 k-points, light settings) to 6 s (48 atoms, 72 k-points) on one H100 GPU, summing to 17 s.", "r²SCAN+U relaxation (48 atoms, 16 k-points, spin-polarised, 7 steps): 5 s on one H100 GPU.", "r²SCAN+U single point, 14 runs: from 14 s (48 atoms, 16 k-points, light settings) to 94 s (48 atoms, 72 k-points, spin-polarised) on 16 vCPUs (AMD EPYC), summing to 6.6 min.", "r²SCAN+U single point with band energies (48 atoms, 72 k-points, bands at 67 k-points, spin-polarised): 4.1 min on 16 vCPUs (AMD EPYC).", "r²SCAN+U single point with band energies (48 atoms, 72 k-points, bands at 16 k-points, spin-polarised): 6 s on one H100 GPU.", "Together these used 3.1 vCPU-hours and 29 s of an H100."]}}